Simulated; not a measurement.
{"formula": "BiTe2Br4", "space_group": "P-1", "property": "surface energy and band edges", "of": {"face": "(0 1 -1)", "termination": "2 Br, with TeBr2 at 0.25 Å beneath it as cut"}, "method": {"name": "r²SCAN+rVV10 on a slab, with HSE06 for the band edges that are marked so", "program": "dft", "known_error": "In our tests on ten faces, ionisation energies were on average 0.4 eV off in HSE06 and 0.8 in r²SCAN, and up to 1.1 and 1.7 too low (MgO), and seven faces' affinities 0.3 and 0.4 eV off on average, and up to 0.9 and 1.2; the surface energy is untested."}, "notes": ["Layers, chains or molecules can stay where the learned potential left them, with forces under the limit, so the outer atoms' moves are unsure.", "The cut breaks no bond between nearest neighbours.", "The slab is bare and stoichiometric. A learned potential (PET-OMat) chose its cut and starting positions, from which r²SCAN+rVV10 relaxed it, with its middle held. A reconstruction may have been missed."], "caution": "The crystal's structure or ground state is in some doubt; see the notes after the results.", "values": {"surface_energy_J_per_m2": 0.15, "ionisation_energy_eV": 6.82, "electron_affinity_eV": 5.72, "ionisation_energy_hse06_eV": 7.09, "electron_affinity_hse06_eV": 5.67, "gap_at_face_eV": 1.1, "tensile_surface_stress_averaged_over_directions_N_per_m": 0.2, "outer_atoms_move_out_from_slab_middle_A": {"Br": 0.01}}, "structure": {"cell": {"a": 7.179, "b": 7.677, "c": 9.169, "alpha": 93.23, "beta": 102.15, "gamma": 93.12}, "sites": [["Bi", "2i", 0.2156, 0.4068, 0.3854], ["Te", "2i", 0.2676, 0.8679, 0.0112], ["Te", "2i", 0.3878, 0.0459, 0.7999], ["Br", "2i", 0.0556, 0.0654, 0.3215], ["Br", "2i", 0.1337, 0.4452, 0.7052], ["Br", "2i", 0.2966, 0.4149, 0.113], ["Br", "2i", 0.4288, 0.7533, 0.4629]], "relaxed_in": "r²SCAN+rVV10", "starting_structure": "a calculated one from the Materials Project", "slab": {"atoms": 42, "thickness_A": 18.1, "surface_cell": {"a": 7.18, "b": 11.62, "gamma": 78.3}}}, "ground_state": {"method": "r²SCAN+rVV10", "program": "dft", "energy_above_hull_meV_per_atom": 18, "magnetic_order": "none"}, "notes_on_the_results": {"notes": ["The values leave out spin–orbit coupling, which takes the crystal's gap from 1.10 to 1.09 eV, and can move both band edges.", "The remaining notes are on the crystal's structure and ground state.", "Spin–orbit coupling narrows the gap in r²SCAN+rVV10 little, if at all. In our tests on such compounds of Pb, Bi or Po, that gap was typically 20 to 30% narrower than HSE06's, which may itself be too wide."]}, "run_times": {"this_property": ["The learned potential PET-OMat, first guess at the structure, which DFT may not use (14 atoms): 13 s on 4 vCPUs (Intel Xeon).", "The learned potential PET-OMat, screening and relaxations of candidate slabs, 3 runs (at most 128 atoms): from 52 s (1 face) to 6.6 min (14 faces) on 16 vCPUs (AMD EPYC), summing to 8.5 min.", "r²SCAN+rVV10 relaxation in a fixed cell, 6 runs (cell with vacuum): from 30 s (28 atoms, 6 k-points, 6 steps) to 67 s (42 atoms, 6 k-points, 9 steps) on 16 vCPUs (AMD EPYC), summing to 5.3 min.", "r²SCAN+rVV10 single point, 14 runs: from 8 s (14 atoms, 36 k-points) to 2.7 min (42 atoms, 48 k-points, cell with vacuum) on 16 vCPUs (AMD EPYC), summing to 7.9 min.", "r²SCAN+rVV10 single point, 2 runs (14 atoms): 18 s (20 k-points) and 20 s (24 k-points) on 4 vCPUs (AMD EPYC).", "r²SCAN+rVV10 single point with band energies, 4 runs: from 9 s (14 atoms, 36 k-points, bands at 1 k-point) to 91 s (70 atoms, 4 k-points, bands at 14 k-points, cell with vacuum) on 16 vCPUs (AMD EPYC), summing to 3.3 min.", "r²SCAN+rVV10 single point with band energies (14 atoms, 18 k-points, bands at 1 k-point): 16 s on 4 vCPUs (AMD EPYC).", "HSE06 single point with band energies (14 atoms, 36 k-points, bands at 5 k-points): 30 s on 32 vCPUs (AMD EPYC).", "HSE06 single point, 3 runs (4 k-points, cell with vacuum): from 55 s (28 atoms) to 1.9 min (42 atoms) on 16 vCPUs (AMD EPYC), summing to 3.9 min.", "Together these used 8.1 vCPU-hours.", "These runs were for 4 cuts of its faces together."]}}